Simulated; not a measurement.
{"formula": "Mg3Pd2Ag2", "space_group": "C2/m", "property": "electric field gradients and quadrupole couplings", "method": {"name": "r²SCAN", "program": "our DFT code", "known_error": "In our tests on 74 crystals, 83 quadrupole couplings of various elements lay typically 10% from the measured ones, and within 25% four times in five, though small ones can be far off."}, "notes": ["The gradients are for atoms at rest. Vzz is the tensor's principal value of largest size. A coupling is the size of eQVzz/h, for the isotope's tabulated quadrupole moment Q (Stone, IAEA, INDC(NDS)-0833, 2021). A site's number counts its element's sites in the structure's order.", "The gradient at Pd is what is left of large parts that cancel. In our repeats of gradients over 0.3 × 10²¹ V/m² that passed our other checks, our DFT code's and VASP's sizes differed by over a quarter at 3 of 36 sites of Pd and 12 of 55 of Pt."], "caution": "Some of these results are doubtful; see the notes after them.", "structure": {"cell": {"a": 7.96, "b": 4.394, "c": 7.035, "beta": 108.95}, "sites": [["Mg", "2a", 0, 0, 0], ["Mg", "4i", 0.4178, 0, 0.2656], ["Pd", "4i", 0.2887, 0, 0.8593], ["Ag", "4i", 0.1409, 0, 0.4241]], "relaxed_in": "r²SCAN", "starting_structure": "a calculated one from the Alexandria database"}, "values": {"sites": {"Mg1": {"Vzz_1e21_V_per_m2": 0.65, "asymmetry": 0.31, "Vzz_axis": "at 76° to its shortest bond (to Pd)", "isotope": "25Mg", "quadrupole_coupling_size_MHz": 3.13, "highest_NQR_line_MHz": 0.922}, "Mg2": {"Vzz_1e21_V_per_m2": 0.42, "asymmetry": 0.49, "Vzz_axis": "towards a neighbouring Pd", "isotope": "25Mg", "quadrupole_coupling_size_MHz": 2.02, "highest_NQR_line_MHz": 0.58}, "Pd": {"Vzz_1e21_V_per_m2": -4.01, "asymmetry": 0.3, "isotope": "105Pd", "quadrupole_coupling_size_MHz": 63.9, "highest_NQR_line_MHz": 18.8}, "Ag": {"Vzz_1e21_V_per_m2": -2.29, "asymmetry": 0.38}}}, "ground_state": {"method": "r²SCAN", "program": "our DFT code", "energy_above_hull_meV_per_atom": 35, "magnetic_order": "none"}, "notes_on_the_results": {"notes": ["At Pd and Ag, a coarser mesh of k-points may change the gradient by up to a quarter, or by 0.04 × 10²¹ V/m² where it is small."]}, "run_times": {"this_property": ["Our DFT code, r²SCAN single point with electric field gradients, 2 runs (7 atoms): 18 s (1,800 k-points) and 24 s (3,610 k-points) on 16 vCPUs (AMD EPYC)."]}}